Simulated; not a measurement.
{"formula": "MgAg6Ga4", "space_group": "P-6m2", "property": "electric field gradients and quadrupole couplings", "method": {"name": "r²SCAN", "program": "dft", "known_error": "In our tests on 74 crystals, 83 quadrupole couplings of various elements lay typically 10% from the measured ones, and within 25% four times in five, though small ones can be far off."}, "notes": ["The gradients are for atoms at rest. Vzz is the tensor's principal value of largest size. A coupling is the size of eQVzz/h, for the isotope's tabulated quadrupole moment Q (Stone, IAEA, INDC(NDS)-0833, 2021). A site's number counts its element's sites in the structure's order."], "caution": "Some of these results are doubtful; see the notes after them.", "values": {"sites": {"Mg": {"Vzz_1e21_V_per_m2": -0.19, "asymmetry": 0.0, "isotope": "25Mg", "quadrupole_coupling_size_MHz": 0.93, "highest_NQR_line_MHz": 0.279}, "Ag1": {"Vzz_1e21_V_per_m2": 2.03, "asymmetry": 0.06}, "Ag2": {"Vzz_1e21_V_per_m2": 1.73, "asymmetry": 0.08}, "Ga1": {"Vzz_1e21_V_per_m2": 4.21, "asymmetry": 0.0, "Vzz_axis": "along c (towards a neighbouring Ga)", "isotope": "69Ga", "quadrupole_coupling_size_MHz": 17.4, "highest_NQR_line_MHz": 8.7}, "Ga2": {"Vzz_1e21_V_per_m2": -4.77, "asymmetry": 0.48, "Vzz_axis": "at right angles to c", "isotope": "69Ga", "quadrupole_coupling_size_MHz": 19.7, "highest_NQR_line_MHz": 10.2}}}, "structure": {"cell": {"a": 8.745, "c": 2.924}, "sites": [["Mg", "1a", 0, 0, 0], ["Ag", "3j", 0.5155, 0.4845, 0], ["Ag", "3k", 0.173, 0.827, 0.5], ["Ga", "1c", "1/3", "2/3", 0], ["Ga", "3k", 0.8192, 0.1808, 0.5]], "relaxed_in": "r²SCAN", "starting_structure": "a calculated one from the Alexandria database"}, "ground_state": {"method": "r²SCAN", "program": "dft", "energy_above_hull_meV_per_atom": 40, "magnetic_order": "none"}, "notes_on_the_results": {"notes": ["At Ga1, a coarser mesh of k-points changes the gradient by 7%.", "At Ga2, a coarser mesh of k-points changes the gradient by 9%.", "By Löwdin's projections, Ga1's p orbital along the axis of Vzz holds 0.74 electrons, and the two across it 0.93 each on average; Ga2's p orbital along the axis of Vzz holds 0.97 electrons, and the two across it 0.83 each on average. These counts move charge from anions to cations, so they compare only between sites with like neighbours, and to about 0.03 electron. In our tests an imbalance of under 0.2 electron followed the gradient poorly.", "At Mg, Ag1 and Ag2, a coarser mesh of k-points may change the gradient by up to a quarter, or by 0.04 × 10²¹ V/m² where it is small."]}, "run_times": {"this_property": ["r²SCAN single point with electric field gradients (11 atoms, 1,408 k-points): 22 s on 16 vCPUs (AMD EPYC).", "r²SCAN single point with electric field gradients (11 atoms, 612 k-points): 55 s on 4 vCPUs (Intel Xeon).", "r²SCAN single point (11 atoms, 612 k-points): 1.9 min on 4 vCPUs (Intel Xeon).", "Together these used 17 vCPU-minutes."]}}